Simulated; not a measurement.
{"formula": "BaIr2P2", "space_group": "C2/c", "property": "Bader charges", "method": {"name": "r²SCAN, with Bader's analysis of the density", "program": "our DFT code", "known_error": "In our tests on over 100 crystals, our DFT code's and VASP's mean charges of an element differed by 0.01 e in the median, and by about 0.3 e at most, in perchlorates, where our DFT code's match a calculation with all the electrons."}, "notes": ["A Bader charge is not an oxidation state: in a salt it's usually smaller, and in an alloy it also counts how the atoms share the space.", "Our own script averages the atoms' charges, and gives any maximum of the density on a bond between two like atoms of a non-metal or metalloid to those atoms.", "Electrons between the atoms, as in an electride, count as an atom's unless the density has a maximum there.", "The values leave out spin–orbit coupling."], "structure": {"cell": {"a": 10.549, "b": 6.792, "c": 7.548, "beta": 132.32}, "sites": [["Ba", "4e", 0, 0.1119, 0.25], ["Ir", "8f", 0.1166, 0.3946, 0.7124], ["P", "8f", 0.1833, 0.3563, 0.0819]], "relaxed_in": "r²SCAN", "starting_structure": "a calculated one from the Alexandria database"}, "values": {"mean_charges_e": {"Ba": 1.33, "Ir": -0.52, "P": -0.15}, "mean_basin_volumes_Å3": {"Ba": 25.1, "Ir": 21.2, "P": 16.2}}, "ground_state": {"method": "r²SCAN", "program": "our DFT code", "energy_above_hull_meV_per_atom": 0, "magnetic_order": "none"}, "run_times": {"this_property": ["Our DFT code, r²SCAN single point with Bader charges (10 atoms, 448 k-points): 14 s on 16 vCPUs (AMD EPYC)."]}}